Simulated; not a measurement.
{"formula": "CsRb(O2)2", "space_group": "C2/m", "property": "effective masses", "method": {"name": "r²SCAN without spin–orbit coupling or phonons, as the bare bands' conductivity masses, averaged over each edge's carriers at 300 K", "program": "The DFT code and BoltzTraP2 26.3.1", "known_error": "We have no test on magnets or on bands as narrow as its holes', whose masses depend strongly on the functional, and whose real carriers often hop as small polarons."}, "notes": ["A carrier's mass is the harmonic mean over directions.", "The distance to the next band is the least at one k-point, among the states within 0.1 eV of the edge.", "A density-of-states mass is that of one band with both spins which would hold as many carriers.", "The moments are held in their order, which a real crystal may have lost at 300 K. Another order, even of nearly the same energy, can halve or double a heavy mass.", "Coordinates of k are in the reciprocal axes of the conventional cell.", "The remaining notes are on the crystal's structure and ground state.", "Where the moments lie on non-metals, the gap in r²SCAN can be far narrower than a hybrid functional's.", "r²SCAN can choose the wrong magnetic order, or give one to a crystal that really has none."], "caution": "Some of these results are doubtful; see the notes after them.", "values": {"electron_mass_mₑ": 2.1, "electron_masses_by_direction_mₑ": {"at 2° from [10−1]": 1.3, "along [101]": 2.4, "along b": 3.5}, "electron_density_of_states_mass_mₑ": 2.0, "effective_density_of_conduction_states_at_300_K_per_cm3": 7.2e+19, "conduction_bottom_at": "near k = (0, 0.49, 0)", "distance_to_the_next_conduction_band_of_its_spin_eV": 0.21, "distance_to_the_conduction_bottom_of_the_other_spin_eV": 3.63, "hole_mass_mₑ": 4.7, "hole_masses_by_direction_mₑ": {"at 5° from [10−1]": 3.0, "along b": 4.8, "at 5° from [101]": 10}, "hole_density_of_states_mass_mₑ": 3.5, "effective_density_of_valence_states_at_300_K_per_cm3": 1.6e+20, "valence_top_at": "zone-boundary point k = (1, 0, −1)", "distance_to_the_next_valence_band_of_its_spin_eV": 0.05, "distance_to_the_valence_top_of_the_other_spin_eV": 0.58}, "structure": {"cell": {"a": 8.205, "b": 4.451, "c": 8.262, "beta": 121.33}, "sites": [["Cs", "2a", 0, 0, 0], ["Rb", "2d", 0, 0.5, 0.5], ["O", "4i", 0.1918, 0, 0.7774], ["O", "4i", 0.2864, 0, 0.6866]], "relaxed_in": "r²SCAN", "starting_structure": "a calculated one from the Alexandria database"}, "ground_state": {"method": "r²SCAN", "program": "dft", "energy_above_hull_meV_per_atom": 2, "magnetic_order": "ferromagnetic"}, "notes_on_the_results": {"notes": ["The gap of these bands, 0.27 eV, is well under HSE06's, 2.02, so their edges may be other states than the real ones, or have other shapes.", "The remaining notes are on the crystal's structure and ground state.", "The gap depends on the magnetic order: on the k-points of the final runs in r²SCAN, an order with opposed spins at +2.6 meV per O has a gap about 0.3 eV wider than the given order's."]}, "run_times": {"this_property": ["r²SCAN single point with band energies, 5 runs (6 atoms, 400 k-points, spin-polarised): from 12 s (bands at 115 k-points) to 19 s (bands at 320 k-points) on 16 vCPUs (Intel Xeon), summing to 82 s.", "BoltzTraP2, band interpolation and Boltzmann transport (6 atoms, 4 bands, 536 irreducible k-points): 10 s on 4 vCPUs (Intel Xeon).", "Together these used 23 vCPU-minutes."]}}